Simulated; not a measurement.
{"formula": "C18H14N4", "space_group": "P-1", "property": "band gap", "method": {"name": "HSE06, without phonons or spin–orbit coupling, but for the values that name the coupling", "program": "dft", "known_error": ""}, "notes": ["HSE06's band edges were sought on its k-mesh, at points where the ground state's bands lie at or near their edges, and where its own levels pointed to a narrower gap. So a place that symmetry doesn't fix is usually taken from those bands, and is only rough.", "Coordinates of k are in the reciprocal axes of the conventional cell."], "structure": {"cell": {"a": 4.636, "b": 6.848, "c": 11.512, "alpha": 78.11, "beta": 86.59, "gamma": 72.92}, "sites": [["C", "2i", 0.0246, 0.0784, 0.1923], ["C", "2i", 0.0524, 0.2762, 0.6559], ["C", "2i", 0.1035, 0.841, 0.3844], ["C", "2i", 0.131, 0.0398, 0.8466], ["C", "2i", 0.1412, 0.0192, 0.3081], ["C", "2i", 0.1686, 0.2193, 0.7712], ["C", "2i", 0.2963, 0.1431, 0.3489], ["C", "2i", 0.3268, 0.3509, 0.8101], ["C", "2i", 0.4299, 0.5417, 0.0549], ["H", "2i", 0.0602, 0.2153, 0.134], ["H", "2i", 0.0853, 0.4141, 0.5978], ["H", "2i", 0.1986, 0.7963, 0.473], ["H", "2i", 0.2289, -0.0054, 0.9349], ["H", "2i", 0.1938, 0.6311, 0.0352], ["H", "2i", 0.3654, 0.4785, 0.7416], ["H", "2i", 0.4301, 0.4115, 0.129], ["N", "2i", 0.4141, 0.3197, 0.9168], ["N", "2i", 0.4188, 0.2466, 0.3818]], "relaxed_in": "r²SCAN+rVV10", "starting_structure": "a measured one from the Crystallography Open Database"}, "values": {"band_gap_eV": 3.73, "gap_type": "indirect", "valence_top_at": "zone-boundary point k = (0.5, 0, 0)", "conduction_bottom_at": "near k = (0.44, 0.33, −0.11)", "least_direct_gap_eV": 3.78, "least_direct_gap_at": "zone-boundary point k = (0.5, 0, 0)", "band_gap_with_spin_orbit_eV": 3.73}, "ground_state": {"method": "r²SCAN+rVV10", "program": "dft", "energy_above_hull_meV_per_atom": 253, "band_gap_eV": 3.01, "magnetic_order": "none"}, "notes_on_the_results": {"notes": ["Spin–orbit coupling doesn't change the gap in r²SCAN on this structure, and so is taken not to change HSE06's."]}, "run_times": {"this_property": ["HSE06 single point with band energies (36 atoms, 24 k-points, bands at 5 k-points): 20 s on 16 vCPUs (AMD EPYC).", "r²SCAN single point, 2 runs (36 atoms): 5 s (30 k-points) and 10 s (140 k-points) on 16 vCPUs (AMD EPYC).", "r²SCAN single point with band energies, 3 runs (36 atoms, 30 k-points): from 7 s (bands at 52 k-points) to 14 s (bands at 132 k-points) on 16 vCPUs (AMD EPYC), summing to 31 s.", "r²SCAN+SOC single point with band energies (36 atoms, 30 k-points, with a search for the band edges over many further k-points): 17 s on 16 vCPUs (AMD EPYC).", "Together these used 22 vCPU-minutes.", "Of these, the runs added for a study of the band edges with spin–orbit coupling (methods run: r²SCAN, r²SCAN+SOC) used 17 vCPU-minutes.", "A calculation may also rest on runs that weren't added for it."]}}